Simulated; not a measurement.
{"step": "HfH(cyclo[CCHCHCHCH])CpCl* → HfHCpCl* + cyclo[CCHCHCHCH]*", "abbreviations": {"Cp": "cyclopentadienyl, C5H5"}, "face": "HfN(100)", "about": "Part of a network of reactions for the thermal atomic layer deposition of HfN on itself. The slab was cut from the crystal at rev-vdW-DF2's lattice (a = 4.529 Å), and is 6.9 Å thick, with its lowest 50% of atoms held and Hf and N outermost. In rev-vdW-DF2 it had the lowest surface energy of 6 endings with the film's own formula, of 6 low-index faces that aren't polar, each in its smallest cell. In rev-vdW-DF2's tests of this slab with Cl, CO and an adatom, a finer k-mesh than the energies' moved an energy of adsorption by up to 0.02 eV (1.1%), a wider cell (where the site was the same) by 0.01 eV (0.6%), and more held layers by 0.07 eV (3.0%), where the percentages are of those energies' mean size. Its low work function can bring the program's warning of density in the vacuum, but 7.5 Å more vacuum moved the energies of NH₃, NH₂ and Br by at most 0.001 eV (0.1% of their binding). Vibrations are taken on a rigid slab, so by the reduced mass the stretch of a bond to one of its N, other than H's, can be a quarter or more too low.", "method": "Plane-wave PAW DFT in our DFT code. rev-vdW-DF2 made the structures and vibrations, from starts that learned potentials proposed, and r²SCAN+rVV10, optB88-vdW and RPBE are single points on those structures. optB88-vdW is close kin to rev-vdW-DF2, so their agreement shows little, and RPBE has no dispersion, so it binds large fragments too weakly. A star marks what is adsorbed. Each fragment is alone in its cell on a clean face, where a film that grows is crowded and rough. Energies are electronic, with no zero-point energy unless they say so. The slab is Hf60N60, with its lowest 60 atoms held, in a cell of 1.54 nm² by 27.5 Å, with a dipole correction. Its k-mesh is 2×2 shifted for structures and 3×3 shifted for energies, which are extrapolated from a Gaussian smearing of 0.2 eV. Each energy had a search for lower electronic states. rev-vdW-DF2's also tested for a magnet, and the other methods have spin only where it found one. Wavenumbers are with the slab held still, so by the reduced mass the stretch of a bond to one of its atoms is too low, by up to about half where that atom is much the lighter. Reactants and products are each at their lowest found, and apart, from runs that aren't among those timed here. Atoms count as bonded within 1.22 times the sum of their covalent radii plus 0.1 Å, and hollows of different stacking aren't told apart.", "search": "The learned potential PET-MAD began 32 scans, and refined the lowest, which it also tried at 24 other places. Another learned potential climbed from 32 copies of the lowest tops. DFT tried 3 of the lowest paths, and a lower one may exist. Moves between sites and conformers are taken to be faster than the step. One calculator jumped between all these structures, which is the likely cause of any warning on its trajectory's energy.", "known_errors": ["Against 15 barriers of small molecules on Ru, Rh, Ir and NiAl, derived from measurements (three are those of functionals that match molecular beams, one of them RPBE), the mean absolute error was 0.41 eV (46% of the mean size) in rev-vdW-DF2, 0.50 (55%) in r²SCAN+rVV10, 0.35 (39%) in optB88-vdW and 0.16 (18%) in RPBE. On average rev-vdW-DF2 put the 7 from the gas 0.56 eV (77%) too low, the 5 splittings on the surface 0.29 eV (31%) too low and the 3 recombinations 0.28 eV (22%) too high. In rev-vdW-DF2, 29 differences between them of over 0.2 eV (0.87 on average) were 58% off, and 86% had the right sign. So rev-vdW-DF2 missed our pass mark (0.2 eV and 25%, with differences under 50% off and 85% right in sign). RPBE met it. Trends between faces are barely tested. No measured case had a halogen, a precursor or a large ligand, or was on Mo or a silicide.", "In all 26 whole reactions that were checked against tabulated enthalpies (of metal halides, carbonyls and RuO₄), all four methods put the way from the gaseous precursor to the film too far uphill, by a mean 1.6 to 1.9 eV a molecule (47% to 57% of the mean size). Their spread doesn't show this error, and how it's shared among the steps is unknown.", "A random 162 steps were searched again on PET-MAD alone, about three times as hard and from another seed. In rev-vdW-DF2 its top was over 0.1 eV lower (about 14% of a typical barrier) in 24, and that much higher in 11. Only 10 of the lower ones were converged saddles that lead to the products, and those were at most 0.5 eV lower.", "As a test of the program alone, VASP made r²SCAN+rVV10 single points on the same structures for 1099 steps of smaller fragments without spin. Its barriers differed from our DFT code's by a mean 0.004 eV (0.6% of their mean size), and by at most 0.03."], "outcome": "The top is a saddle that was converged on DFT's forces, with a negative curvature along its mode. DFT relaxations from its two sides gave the structures before and after it. Those could stop at 0.05 eV/Å, so either may be a shelf and no true minimum.", "top_above_the_reactants_eV": {"r²SCAN+rVV10": 1.53, "optB88-vdW": 1.58, "RPBE": 1.55}, "reaction_energy_eV": {"rev-vdW-DF2": 0.64, "r²SCAN+rVV10": 0.55, "optB88-vdW": 0.62, "RPBE": 0.56, "range": "0.09 eV, 15% of their mean size (0.09 eV without RPBE)", "signs": "agree"}, "rates": {"about": "By transition-state theory, at kT/h over the highest in free energy of the top and the two sides, with no tunnelling, diffusion or count of equivalent paths. Where two fragments meet, a constant is per site, and is to be multiplied by both coverages. The adsorbate's atoms vibrate harmonically on a rigid slab, with imaginary modes and those under 50 cm⁻¹ raised to that, which understates the entropy of what is loosely bound.", "°C": [200, 300, 400], "forward": {"rev-vdW-DF2_zero_point_change_to_the_top_eV": -0.06, "rev-vdW-DF2_prefactor_over_the_top_at_300_°C_per_s": "5.9e+12", "log10_rate_constant_per_s": {"rev-vdW-DF2": [-3.8, -0.9, 1.2], "r²SCAN+rVV10": [-3.0, -0.2, 1.8], "optB88-vdW": [-3.5, -0.6, 1.4], "RPBE": [-3.1, -0.3, 1.6], "range": [0.8, 0.7, 0.6], "range_without_RPBE": [0.8, 0.7, 0.6]}}, "backward": {"rev-vdW-DF2_zero_point_change_to_the_top_eV": 0.0, "rev-vdW-DF2_prefactor_over_the_top_at_300_°C_per_s": "3.6e+12", "log10_rate_constant_per_s": {"rev-vdW-DF2": [2.3, 4.1, 5.4], "r²SCAN+rVV10": [2.1, 3.9, 5.2], "optB88-vdW": [2.3, 4.1, 5.4], "RPBE": [2.1, 3.9, 5.2], "range": [0.2, 0.2, 0.2], "range_without_RPBE": [0.2, 0.2, 0.2]}}}, "in_rev-vdW-DF2": {"apart": {"HfH(cyclo[CCHCHCHCH])CpCl*": "Hf to 4 Hf and 1 N; C to 1 Hf; Cl to 1 Hf; H to 1 Hf", "HfHCpCl*": "Hf to 4 Hf and 1 N; C to 1 Hf; Cl to 1 Hf; H to 1 Hf", "cyclo[CCHCHCHCH]*": "C to 1 Hf (×3)"}, "along_the_path": {"before": {"eV_against_the_top_on_the_structures_mesh": -1.58, "parting_Hf1–C12_Å": 2.34, "bonded": "Hf to 4 Hf and 1 N; C to 1 Hf; Cl to 1 Hf; H to 1 Hf"}, "top": {"eV_against_the_top_on_the_structures_mesh": 0.0, "parting_Hf1–C12_Å": 4.38, "bonded": "Hf to 4 Hf and 1 N; C to 2 Hf; C to 1 Hf (×4); Cl to 1 Hf; H to 1 Hf"}, "after": {"eV_against_the_top_on_the_structures_mesh": -0.56, "parting_Hf1–C12_Å": 5.17, "bonded": "Hf to 4 Hf and 1 N; C to 1 Hf (×3); Cl to 1 Hf; H to 1 Hf"}}, "at_the_top": {"bonds_to_the_slab_Å": {"Hf1–N(s)": [2.27], "Hf1–Hf(s)": [2.94, 3.15, 3.4, 3.64], "C12–Hf(s)": [2.46, 2.56], "C13–Hf(s)": [2.57], "C15–Hf(s)": [2.73], "C17–Hf(s)": [2.71], "C19–Hf(s)": [2.58], "Cl21–Hf(s)": [2.61], "H22–Hf(s)": [2.01]}, "own_bonds_Å": {"Hf1–C2": 2.47, "Hf1–C4": 2.44, "C2–C4": 1.43, "Hf1–C6": 2.47, "C4–C6": 1.43, "Hf1–C8": 2.51, "C6–C8": 1.42, "Hf1–C10": 2.51, "C2–C10": 1.42, "C8–C10": 1.42, "C12–C13": 1.44, "C13–C15": 1.43, "C15–C17": 1.43, "C12–C19": 1.44, "C17–C19": 1.43, "Hf1–Cl21": 2.54, "Hf1–H22": 1.95}, "bader_charge_e": -1.68, "bader_charges_e": {"Hf1": 1.51, "C2": -0.16, "C4": -0.2, "C6": -0.16, "C8": -0.14, "C10": -0.14, "C12": -0.47, "C13": -0.22, "C15": -0.2, "C17": -0.2, "C19": -0.22, "Cl21": -0.72}, "work_function_eV": {"clean": 2.87, "with_it": 3.38}, "d_band_centre_of_the_bonded_atoms_when_clean_eV": 1.44, "largest_move_of_a_slab_atom_Å": 0.3, "wavenumbers_cm-1": "74i 42 51 62 73 86 111 119 123 133 204 218 244 267 268 271 298 301 527 566 581 594 613 685 690 730 751 752 763 772 790 819 824 830 839 866 976 985 989 999 1023 1046 1053 1061 1107 1112 1157 1242 1252 1295 1338 1341 1357 1369 1411 1419 1435 3004 3005 3044 3061 3106 3120 3130 3141 3151", "structure_Å": "Hf1 0.00 0.00 2.25; C2 -2.10 -0.58 3.41; H3 -2.77 -1.29 2.92; C4 -2.09 0.83 3.20; H5 -2.83 1.41 2.66; C6 -1.05 1.36 4.03; H7 -0.76 2.41 4.09; C8 -0.42 0.29 4.71; H9 0.42 0.37 5.39; C10 -1.07 -0.91 4.33; H11 -0.80 -1.91 4.66; C12 3.36 -2.79 2.03; C13 3.88 -1.46 2.26; H14 3.28 -0.55 2.40; C15 5.29 -1.49 2.47; H16 5.89 -0.67 2.89; C17 5.69 -2.86 2.47; H18 6.64 -3.22 2.88; C19 4.52 -3.64 2.24; H20 4.49 -4.73 2.36; Cl21 1.86 1.69 2.58; H22 -0.23 -1.91 1.92; Hf(s) -1.46 1.11 -0.04; Hf(s) 1.71 1.85 -0.03; Hf(s) -0.64 -2.06 -0.04; Hf(s) 2.56 -1.37 0.06; N(s) 0.58 -0.13 0.06; Hf(s) 3.26 -4.30 0.09; Hf(s) 5.59 -0.50 -0.06; Hf(s) 6.35 -3.58 -0.06"}}, "notes": ["Whatever has over nine atoms other than H is in a wider cell than the rest. Each energy is taken against its own cell's clean slab."], "run_times": ["a search for a fragment's poses with the learned potential PET-MAD (142 atoms): 949 s on 16 vCPUs (AMD EPYC).", "a search for a step's saddles with the learned potential PET-MAD (142 atoms): 2,925 s on 16 vCPUs (Intel Xeon).", "rev-vdW-DF2 search for a saddle and its ends in our DFT code, with the learned potential PET-MAD choosing the steps, 2 runs (142 atoms): 1,626 to 4,203 s each on 16 vCPUs (AMD EPYC, Intel Xeon).", "rev-vdW-DF2 relaxation of a slab in our DFT code (120 atoms): 125 s on 16 vCPUs (AMD EPYC).", "a run of our DFT code that needed more memory, 2 runs (120 to 142 atoms): 271 to 345 s each on 16 vCPUs (AMD EPYC).", "rev-vdW-DF2 single point on a slab in our DFT code, with a search for lower electronic states, 2 runs (120 to 142 atoms): 935 to 1,102 s each on 32 vCPUs (AMD EPYC, Intel Xeon).", "r²SCAN+rVV10 single point on a slab in our DFT code, with a search for lower electronic states, 2 runs (120 to 142 atoms): 796 to 994 s each on 16 vCPUs (AMD EPYC, Intel Xeon).", "optB88-vdW single point on a slab in our DFT code, with a search for lower electronic states, 2 runs (120 to 142 atoms): 245 to 323 s each on 16 vCPUs (AMD EPYC, Intel Xeon).", "RPBE single point on a slab in our DFT code, with a search for lower electronic states, 2 runs (120 to 142 atoms): 210 to 226 s each on 16 vCPUs (Intel Xeon).", "rev-vdW-DF2 single point on a slab in our DFT code, with a search for lower electronic states (120 atoms): 122 s on 16 vCPUs (AMD EPYC).", "searches for saddles and their ends with a learned potential, and not DFT (142 atoms): 32 s on one shared H100.", "rev-vdW-DF2 force constants of an adsorbate by finite differences in our DFT code, 4 runs (142 atoms): 1,411 to 2,844 s each on 16 vCPUs (AMD EPYC, Intel Xeon)."]}